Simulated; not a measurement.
{"formula": "BaCuGe2", "space_group": "R-3m", "property": "orbital make-up of the electronic states", "method": {"name": "r²SCAN, with Löwdin's projections of the states", "program": "our DFT code", "known_error": "In our tests on 61 crystals, our DFT code and VASP agreed within 0.05 eV on a centre and 1 point on a share nine times in ten, but another choice of orbitals often changes a share by 10 to 60% of itself, and typically moves a centre by 0.1 eV, or by 0.3 for an early metal's d and 0.7 for a metal's p."}, "notes": ["Our DFT code projects the states on free atoms' orbitals, made orthogonal by Löwdin's method, and our own script averages over energy, so counts and shares are approximate.", "A shell's centre is the mean energy of the middle 80% of its filled states, over all its element's atoms, and its marks are the means around their 10% and 90% points. Its count includes its share of the bonds, so a formally empty shell has one too.", "Energies are from the Fermi level, and states are counted down to −12 eV, or −17 for Ba 5p, Ge 4s and Ge 4p. A shell may have gaps between its marks, so its centre is a mean and needn't be a level. Weight in a distant band can pull a mark far out, and the centre too.", "Densities of states are of both spins, and are converged to about 5%, except beside narrow peaks and in dips. Those at the Fermi level are averaged over about 0.1 eV, so beside a steep edge they take in its tail.", "The rest of the states lies in shells that aren't named, such as most elements' outer s, or in no orbital, as between the atoms. Most metals' empty p shells aren't projected on, so their neighbours' counts and shares take in part of that weight.", "The empty d shell of Ba is projected on for the shares, and not for the counts.", "The d shell of Ba is wide enough to take in part of the neighbours' states, so its weight at the Fermi level can be too high.", "These states are calculated without spin–orbit coupling, which would split Ba 5p."], "caution": "The crystal's structure or ground state is in some doubt; see the notes after the results.", "values": {"filled_shells": {"Ba 5p": {"electrons_per_atom": 5.9, "centre_eV": -13.95, "lower_mark_eV": -14.3, "upper_mark_eV": -13.0}, "Cu 3d": {"electrons_per_atom": 9.7, "centre_eV": -3.87, "lower_mark_eV": -4.7, "upper_mark_eV": -2.9}, "Ge 4s": {"electrons_per_atom": 1.6, "centre_eV": -8.56, "lower_mark_eV": -11.3, "upper_mark_eV": -3.4}, "Ge 4p": {"electrons_per_atom": 3.2, "centre_eV": -3.16, "lower_mark_eV": -8.0, "upper_mark_eV": -0.9}}, "states_at_the_fermi_level_per_eV_per_atom": 0.3, "mean_states_per_eV_per_atom_in_ranges_from_the_fermi_level": {"−1.5 to 0 eV": 0.32, "−0.3 to 0 eV": 0.3, "0 to 0.3 eV": 0.33, "0 to 1.5 eV": 0.42}, "shares_at_the_fermi_level_percent": {"Ge 4p": 42, "Ba 5d": 38, "Cu 3d": 6, "Ge 4s": 4, "the rest": 10}, "states_at_the_fermi_level_per_eV_per_atom_of_its_element": {"Ba 5d": 0.46, "Cu 3d": 0.068, "Ge 4s": 0.023, "Ge 4p": 0.25}}, "structure": {"cell": {"a": 4.146, "c": 18.453}, "sites": [["Ba", "3a", 0, 0, 0], ["Cu", "3b", 0, 0, 0.5], ["Ge", "6c", 0, 0, 0.2097]], "relaxed_in": "r²SCAN", "starting_structure": "a calculated one from the Alexandria database"}, "ground_state": {"method": "r²SCAN", "program": "our DFT code", "energy_above_hull_meV_per_atom": 106, "magnetic_order": "none"}, "notes_on_the_results": {"notes": ["Within 1.5 eV of the Fermi level the density of states, per eV and atom and averaged over about 0.1 eV, is highest (0.60) at +1.15 eV. Within 1.5 eV of the Fermi level it is lowest (0.17) at −1.10 eV.", "The remaining notes are on the crystal's structure and ground state.", "Another structure of this formula, one built by analogy with a form of BaCuSn₂, in space group Cmcm, lies 53 meV per atom below the crystal."]}, "run_times": {"this_property": ["Our DFT code, r²SCAN single point with density of states, 2 runs (4 atoms, 10×10×10 k-mesh, 19×19×19 k-mesh for the density of states): 13 s each on 16 vCPUs (Intel Xeon).", "Of these, the runs added for the analysis of the shells (methods run: r²SCAN) used 3.5 vCPU-minutes.", "Of these, the runs added for the analysis of the Fermi level (methods run: r²SCAN) used 3.5 vCPU-minutes.", "A calculation may also rest on runs that weren't added for it."]}}